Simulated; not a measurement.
{"formula": "Ga3O3N", "space_group": "P1", "property": "spin–orbit splittings at the band edges", "method": {"name": "r²SCAN with spin–orbit coupling", "program": "dft", "known_error": "In our tests on 11 semiconductors with no atom heavier than tellurium, r²SCAN's split-off energies were typically 5% under the measured ones (in Carrier and Wei, arXiv:cond-mat/0403409), while its gaps are usually too narrow, and its spin splittings have had only one test against measurement (Sakano et al., arXiv:1205.3005)."}, "notes": ["The bands, and so the gap, were made self-consistent with spin–orbit coupling, with no atom moved.", "The remaining notes are on the crystal's structure and ground state.", "The gap in r²SCAN is typically 20 to 30% too narrow, by our tests."], "caution": "The crystal's structure or ground state is in some doubt; see the notes after the results.", "values": {"r²SCAN_gap_without_the_coupling_eV": 1.65, "r²SCAN_gap_with_the_coupling_eV": 1.65, "valence_top_at": "Γ", "conduction_bottom_at": "Γ", "valence_spin_splitting_meV": 0, "valence_spin_splitting_coefficient_α_eV_Å": "under 0.05", "conduction_spin_splitting_meV": 0, "conduction_spin_splitting_coefficient_α_eV_Å": "under 0.05"}, "structure": {"cell": {"a": 6.086, "b": 8.268, "c": 8.33, "alpha": 60.58, "beta": 89.37, "gamma": 89.23}, "sites": [["Ga", "1a", 0, 0, 0], ["Ga", "1a", 0.0007, 0.3965, 0.9453], ["Ga", "1a", 0.006, 0.3357, 0.5935], ["Ga", "1a", 0.2069, 0.1692, 0.3393], ["Ga", "1a", 0.2132, 0.7488, 0.4132], ["Ga", "1a", 0.2177, 0.8167, 0.7653], ["Ga", "1a", 0.5166, 0.4741, 0.014], ["Ga", "1a", 0.5167, 0.8295, 0.0805], ["Ga", "1a", 0.5187, 0.4128, 0.4288], ["Ga", "1a", 0.7122, 0.6528, 0.5982], ["Ga", "1a", 0.7166, 0.0004, 0.6754], ["Ga", "1a", 0.7242, 0.0773, 0.2539], ["O", "1a", 0.0876, 0.2446, 0.8383], ["O", "1a", 0.2201, 0.908, 0.5117], ["O", "1a", 0.2359, 0.8672, 0.1587], ["O", "1a", 0.2419, 0.5614, 0.892], ["O", "1a", 0.2455, 0.2926, 0.4758], ["O", "1a", 0.4704, 0.6069, 0.4878], ["O", "1a", 0.4711, 0.8939, 0.8303], ["O", "1a", 0.4717, 0.2292, 0.2072], ["O", "1a", 0.5277, 0.5728, 0.1744], ["O", "1a", 0.7101, 0.9081, 0.5112], ["O", "1a", 0.9759, 0.5947, 0.5077], ["O", "1a", 0.9768, 0.9146, 0.8228], ["N", "1a", 0.7372, 0.9465, 0.1254], ["N", "1a", 0.7401, 0.2538, 0.5609], ["N", "1a", 0.74, 0.5252, 0.8482], ["N", "1a", 0.9729, 0.2228, 0.1914]], "relaxed_in": "r²SCAN", "starting_structure": "a calculated one from the Alexandria database"}, "ground_state": {"method": "r²SCAN", "program": "dft", "energy_above_hull_meV_per_atom": 82, "magnetic_order": "none"}, "notes_on_the_results": {"notes": ["Without the coupling, neither edge is a threefold level that lies clear of the other bands, so no split-off energy is given.", "Spins at the valence edge: the band's two branches lie within 1 meV of each other. Near Γ they have no splitting that is linear in k, or one with a coefficient under 0.05 eV Å.", "Spins at the conduction edge: the band's two branches lie within 1 meV of each other. Near Γ they have no splitting that is linear in k, or one with a coefficient under 0.05 eV Å.", "The remaining notes are on the crystal's structure and ground state.", "Another structure of this formula, one from the Materials Project in space group R-3m, lies 33 meV per atom below the crystal."]}, "run_times": {"this_property": ["r²SCAN+SOC single point with band energies (28 atoms, 36 k-points, with a search for the band edges over many further k-points): 3.3 min on 16 vCPUs (Intel Xeon)."]}}